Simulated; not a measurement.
{"about": "The threshold displacement energy is the least kinetic energy that one atom of a crystal has to be given for a defect to be left behind. It decides which ions and electrons damage the crystal in plasma etching, ion implantation and electron microscopy, and it depends strongly on the direction of the kick.", "case": "O, bonded to 6 Mg, in MgO (rock salt structure), kicked in one direction (random direction 2, along [0.2 −0.44 1], 26° from pointing at a bonded neighbour)", "series": ["Displacing O, bonded to 6 Mg, in MgO (rock salt structure), as the kick's direction (indexed in cubic axes) changes", "Displacing an atom X, bonded to 6 A, in crystals AX of the rock salt structure, with the kick's direction fixed (random direction 2, along [0.2 −0.44 1], 26° from pointing at a bonded neighbour), as the crystal changes"], "method": "Born–Oppenheimer molecular dynamics in r²SCAN, in VASP (plane waves to 400 eV, the PAW files Mg, O_GW_new, the Γ point alone, no spin, and Gaussian smearing of 0.1 eV), in a cell of 184 atoms at the lattice constants of r²SCAN. One atom of the relaxed crystal is given the kick, and our own velocity Verlet integrator moves the atoms on VASP's forces. Friction on the half of the atoms that lie farthest from the kick stands in for the rest of the crystal. A trajectory ends once every atom is back on a site of its own element, though not necessarily its first one, or once the damage has stopped changing. What is left is then relaxed, and counts as damage if an atom is still out of place and the cell lies over 0.5 eV above the perfect one. The kick is raised in strides of 20%, or more while no atom gets far, and the first stride that leaves damage is halved. Where an atom first went over 1.8 bonds and came back, at under two thirds of the threshold, the kicks 9.5% on either side are tried too.", "limits": "The nuclei are classical and start at rest, with no thermal or zero-point motion, which would blur the threshold. The electrons stay in their lowest state without spin, so excited states and doping play no part. The cell as a whole is neutral, though a vacancy and an interstitial in it can take opposite charges. Damage counts as lasting if it's still there at the end, however small the barrier to its healing, so much of it may not survive at room temperature. A stronger kick doesn't always leave more damage, and a narrow window of damage can be missed between the kicks that were tried, or below them.", "tests_of_the_method": "The cell's size, the friction and the rules for ending a trajectory were tested without DFT, on 180 thresholds in eight classical models of Si, diamond, SiC, GaN, CdTe, quartz and MgO, against longer runs in cells of about 4,000 atoms with no friction, and with the damage relaxed in both. Of the thresholds for any damage, 60% were the same and 86% within 20%, but 8% differed by over a factor of 1.5, and those for a vacancy and an interstitial did about as well. In the same models a search in steps of 9.5% found a lower window of damage in a tenth of the cases, a median 30% lower. The PAW files' errors at short range are from two free atoms' energy in r²SCAN, in VASP at 400 eV, less that with all electrons, in PySCF. Of 24 relaxed vacancy–interstitial pairs that were drawn at random (in Al2O3, AlN, GaAs, Ge, MgO, Si3N4, SiC, SiGe, SiO2), and run for 0.5 ps at about 250 K, 24 lasted. ", "lab_check": "In oxides this method missed its check against measurements. It sets r²SCAN's least threshold for a vacancy and an interstitial, over 10 to 16 directions, against one study's least threshold for each atom, as measured by irradiation with electrons: Al in Al2O3, 16.4 against 18 eV (−9%, Radiation Effects 74, 181 (1983)); O in Al2O3, 21.6 against 76 eV (−72%, Radiation Effects 74, 181 (1983)); O in MgO, 19.7 against 49 eV (−60%, J. Chem. Phys. 90, 807 (1989)). Other measurements for O in Al2O3 run from 40 to 90 eV. The median error is 60%, against a pass mark of 25%. Of the 3 pairs whose measured values differ by a factor of 1.5 or more, 3 are in the right order, against a mark of 80%, and the error in their log ratios is 81% of those ratios' size, against a mark of 50%. That is 3 of the 6 atoms that were planned, and the rest were left out for their cost and their little use in chips. Our damage may be among any element and has to last only a picosecond or less, whereas a measurement is put down to one element, and sees only defects that last far longer. The cause of the miss isn't known. These lowest pairs were each run for 0.5 ps at about 280 K and at 890 K. That of O in Al2O3 healed in one of its two runs, but the next lowest, at 23.7 eV, lasted, as did the other two.", "crystal_in_r²SCAN": {"name": "MgO (rock salt structure)", "axes_in_which_directions_are_indexed_Å": {"a": [4.195, 0.0, 0.0], "b": [0.0, 4.195, 0.0], "c": [0.0, 0.0, 4.195]}, "volume_per_atom_Å³": 9.23, "masses_Da": {"Mg": 24.3, "O": 16.0}, "shortest_distance_between_the_supercell's_images_Å": 12.9, "the_struck_atom's_bonds_Å": {"Mg": [2.1, 2.1, 2.1, 2.1, 2.1, 2.1]}, "the_struck_atom's_Bader_charge": -1.66, "mean_Bader_charges": {"Mg": 1.66, "O": -1.66}}, "direction": {"name": "random direction 2, along [0.2 −0.44 1], 26° from pointing at a bonded neighbour", "unit_vector": [0.176, -0.398, 0.9], "atoms_near_its_line": [{"element": "Mg", "ahead_Å": 0.37, "aside_Å": 2.06}, {"element": "Mg", "ahead_Å": 0.83, "aside_Å": 1.92}, {"element": "Mg", "ahead_Å": 1.89, "aside_Å": 0.91}, {"element": "O", "ahead_Å": 2.26, "aside_Å": 1.92}, {"element": "O", "ahead_Å": 2.72, "aside_Å": 1.18}, {"element": "Mg", "ahead_Å": 3.09, "aside_Å": 1.91}, {"element": "O", "ahead_Å": 3.78, "aside_Å": 1.83}, {"element": "Mg", "ahead_Å": 4.61, "aside_Å": 0.85}, {"element": "O", "ahead_Å": 4.98, "aside_Å": 1.26}]}, "threshold_displacement_energy_in_r²SCAN": {"for_any_lasting_damage": {"eV": 41.0, "between_eV": [39.1, 42.8]}, "for_a_vacancy_and_an_interstitial": {"eV": 41.0, "between_eV": [39.1, 42.8]}, "about": "Each is the middle of the two kicks that it lies between. The second needs an empty site: one that is left over when as many sites as possible are each given an atom of their own, within 0.8 of their shortest bond, or 0.65 for an atom of another element that has a nearer site. The second is usually sought up to three times the first, or 153 eV. The first also counts switched bonds and swapped atoms, if they cost over 0.5 eV. Either counts damage among any of the crystal's elements, and not only the struck one."}, "kicks_tried_in_r²SCAN": [{"kick_eV": 11.9, "outcome": "no damage: the crystal healed", "farthest_move_of_the_struck_atom_Å": 1.14, "most_kinetic_energy_of_another_atom_eV": 3.3, "fs": 66, "steps": 31, "drift_in_energy_as_percent_of_the_kick": 2.6}, {"kick_eV": 17.2, "outcome": "no damage: the crystal healed", "farthest_move_of_the_struck_atom_Å": 1.43, "most_kinetic_energy_of_another_atom_eV": 4.9, "fs": 57, "steps": 30, "drift_in_energy_as_percent_of_the_kick": 1.3}, {"kick_eV": 20.6, "outcome": "no damage: the crystal healed", "farthest_move_of_the_struck_atom_Å": 1.65, "most_kinetic_energy_of_another_atom_eV": 5.9, "fs": 68, "steps": 36, "drift_in_energy_as_percent_of_the_kick": 1.0}, {"kick_eV": 24.8, "outcome": "no damage: the crystal healed", "farthest_move_of_the_struck_atom_Å": 2.0, "most_kinetic_energy_of_another_atom_eV": 7.0, "fs": 74, "steps": 43, "drift_in_energy_as_percent_of_the_kick": 1.0}, {"kick_eV": 29.7, "outcome": "no damage: the crystal healed", "farthest_move_of_the_struck_atom_Å": 2.65, "most_kinetic_energy_of_another_atom_eV": 8.2, "fs": 187, "steps": 78, "drift_in_energy_as_percent_of_the_kick": 1.4}, {"kick_eV": 35.7, "outcome": "no damage: the crystal healed", "farthest_move_of_the_struck_atom_Å": 3.53, "most_kinetic_energy_of_another_atom_eV": 9.4, "fs": 242, "steps": 111, "drift_in_energy_as_percent_of_the_kick": 1.0}, {"kick_eV": 39.1, "outcome": "no damage: the crystal healed as it was relaxed", "farthest_move_of_the_struck_atom_Å": 3.58, "most_kinetic_energy_of_another_atom_eV": 10.1, "fs": 269, "steps": 115, "drift_in_energy_as_percent_of_the_kick": 0.8}, {"kick_eV": 42.8, "outcome": "damage (empty sites: 1 O; atoms between sites or sharing one: 2 O)", "farthest_move_of_the_struck_atom_Å": 3.62, "most_kinetic_energy_of_another_atom_eV": 10.8, "stored_energy_eV": 10.04, "fs": 274, "steps": 120, "drift_in_energy_as_percent_of_the_kick": 0.8}], "course_of_the_weakest_damaging_kick_in_r²SCAN": {"kick_eV": 42.8, "columns": ["fs", "the struck atom's distance from its site, Å", "its kinetic energy, eV", "the cell's potential energy, eV"], "rows": [[2.48, 0.56, 40.26, 2.53], [3.98, 0.88, 34.29, 8.31], [5.54, 1.17, 24.64, 16.4], [8.63, 1.61, 18.59, 13.8], [12.36, 2.07, 16.75, 14.65], [18.88, 2.77, 7.84, 21.52], [27.8, 3.37, 5.99, 25.66], [41.82, 3.51, 1.07, 30.06], [63.94, 3.13, 0.19, 29.29], [92.26, 2.98, 0.62, 22.71], [139.24, 2.73, 0.78, 22.52], [210.95, 2.84, 0.26, 20.76]], "highest_potential_energy": {"eV": 31.54, "as_percent_of_the_kick": 74, "fs": 53.8, "the_struck_atom's_distance_from_its_site_Å": 3.28}, "most_kinetic_energy_of_another_atom": {"element": "Mg", "eV": 10.76, "fs": 10.1}, "closest_approaches_Å": {"Mg–Mg": 1.95, "Mg–O": 1.23, "O–O": 1.28}, "error_of_the_PAW_files_for_two_free_atoms_that_close_as_percent_of_the_kick": {"Mg–O": 1.0, "O–O": 0.1}}, "what_it_leaves_in_r²SCAN": {"kick_eV": 42.8, "the_struck_atom_ends": "on another site of its own element, 2.9 Å from its start", "empty_sites": [{"element": "O", "from_the_struck_atom's_site_Å": 0.0}], "atoms_out_of_place": 2, "those_atoms": [{"atom": "another O (number 31)", "moved_Å": 2.42, "nearest_site": "O", "from_that_site_Å": 0.71, "from_the_nearest_empty_site_or_its_periodic_image_Å": 4.47, "shares_that_site_with_number": 59, "neighbours_Å": [["O", 1.42], ["Mg", 1.92], ["Mg", 1.92], ["Mg", 1.92]]}, {"atom": "another O (number 59)", "moved_Å": 0.7, "nearest_site": "O", "from_that_site_Å": 0.7, "from_the_nearest_empty_site_or_its_periodic_image_Å": 5.81, "shares_that_site_with_number": 31, "neighbours_Å": [["O", 1.42], ["Mg", 1.92], ["Mg", 1.92], ["Mg", 1.92]]}], "atoms_that_took_a_like_atom's_site": 1, "stored_energy_eV": 10.04, "stored_as_percent_of_the_kick": 23}, "energies_by_method": {"about": "Single points in VASP, without spin, on the r²SCAN structures from the kick of 42.8 eV, each less the perfect cell's energy in the same method. They show how far the methods agree on the energies behind the threshold, and aren't thresholds themselves.", "potential_energy_of_its_highest_frame": {"r²SCAN": {"eV": 31.54}, "PBEsol": {"eV": 30.0, "percent_over_r²SCAN": -4.9}, "RPBE": {"eV": 31.62, "percent_over_r²SCAN": 0.3}, "HSE06": {"eV": 30.92, "percent_over_r²SCAN": -1.9}, "with_other_settings": {"r²SCAN on four k-points": {"eV": 31.57, "percent_over_r²SCAN": 0.1}, "r²SCAN at 900 eV, with the PAW files Mg_pv, O_h_GW": {"eV": 32.05, "percent_over_r²SCAN": 1.6}}, "the_methods_agree_on_its_sign": true}, "energy_stored_in_the_relaxed_damage": {"r²SCAN": {"eV": 10.04}, "PBEsol": {"eV": 9.31, "percent_over_r²SCAN": -7.3}, "RPBE": {"eV": 9.8, "percent_over_r²SCAN": -2.4}, "HSE06": {"eV": 9.68, "percent_over_r²SCAN": -3.7}, "with_other_settings": {"r²SCAN on four k-points": {"eV": 10.09, "percent_over_r²SCAN": 0.4}, "r²SCAN at 900 eV, with the PAW files Mg_pv, O_h_GW": {"eV": 10.15, "percent_over_r²SCAN": 1.0}}, "the_methods_agree_on_its_sign": true}, "spin": "In r²SCAN, a start from parallel moments on the atoms around the damage finds no lower state with spin."}, "projectiles_from_r²SCAN's_threshold_for_any_damage": {"about": "The least energy with which each could hand a free atom of this element 41.0 eV, in one head-on collision. These aren't a real ion's thresholds: it loses energy on its way in and pushes on several atoms at once, but in a compound can hand on more by way of another element's atom.", "ions_eV": {"H": 184.0, "He": 64.0, "B": 42.6, "F": 41.3, "Ar": 50.2, "As": 70.7, "Xe": 106.0}, "electron_keV": 242.0}, "structures": {"about": "Lengths are in Å, positions are Cartesian, and atoms are counted from 0.", "primitive_cell": {"symbols": ["Mg", "O"], "cell": [[0.0, 2.0975, 2.0975], [2.0975, 0.0, 2.0975], [2.0975, 2.0975, 0.0]], "positions": [[0.0, 0.0, 0.0], [2.0975, 2.0975, 2.0975]]}, "struck_atom_of_the_primitive_cell": 1, "supercell_in_primitive_vectors": [[5, -2, -3], [3, 3, -2], [4, -2, 2]], "struck_atom_of_the_supercell": {"number": 1, "starts_at": [2.098, 2.098, 2.098]}, "supercell_after_the_kick_of_42.8_eV": {"symbols": ["Mg", "O", "Mg", "O", "Mg", "O", "Mg", "O", "Mg", "O", "Mg", "O", "Mg", "O", "Mg", "O", "Mg", "O", "Mg", "O", "Mg", "O", "Mg", "O", "Mg", "O", "Mg", "O", "Mg", "O", "Mg", "O", "Mg", "O", "Mg", "O", "Mg", "O", "Mg", "O", "Mg", "O", "Mg", "O", "Mg", "O", "Mg", "O", "Mg", "O", "Mg", "O", "Mg", "O", "Mg", "O", "Mg", "O", "Mg", "O", "Mg", "O", "Mg", "O", "Mg", "O", "Mg", "O", "Mg", "O", "Mg", "O", "Mg", "O", "Mg", "O", "Mg", "O", "Mg", "O", "Mg", "O", "Mg", "O", "Mg", "O", "Mg", "O", "Mg", "O", "Mg", "O", "Mg", "O", "Mg", "O", "Mg", "O", "Mg", "O", "Mg", "O", "Mg", "O", "Mg", "O", "Mg", "O", "Mg", "O", "Mg", "O", "Mg", "O", "Mg", "O", "Mg", "O", "Mg", "O", "Mg", "O", "Mg", "O", "Mg", "O", "Mg", "O", "Mg", "O", "Mg", "O", "Mg", "O", "Mg", "O", "Mg", "O", "Mg", "O", "Mg", "O", "Mg", "O", "Mg", "O", "Mg", "O", "Mg", "O", "Mg", "O", "Mg", "O", "Mg", "O", "Mg", "O", "Mg", "O", "Mg", "O", "Mg", "O", "Mg", "O", "Mg", "O", "Mg", "O", "Mg", "O", "Mg", "O", "Mg", "O", "Mg", "O", "Mg", "O", "Mg", "O", "Mg", "O"], "cell": [[-10.4877, 4.1951, 6.2926], [2.0975, 2.0975, 12.5853], [0.0, 12.5853, 4.1951]], "positions": [[0.0, 0.0, -0.01], [2.18, 0.01, 4.11], [-0.01, 2.13, 2.07], [2.11, 4.22, 4.19], [0.0, 6.3, 2.09], [2.1, 8.39, 4.19], [-2.08, 2.1, 4.19], [0.0, 4.24, 6.29], [0.01, 4.22, 4.16], [2.1, 6.31, 6.3], [0.01, 2.25, 6.28], [2.1, 4.2, 8.39], [-4.19, 4.19, 4.2], [-2.1, 6.29, 6.29], [-2.1, 6.29, 4.2], [0.0, 8.39, 6.29], [0.0, 8.39, 4.19], [2.1, 10.49, 6.28], [-2.1, 4.21, 6.29], [0.0, 6.29, 8.39], [0.0, 6.3, 6.29], [2.09, 8.4, 8.4], [0.0, 4.21, 8.4], [2.1, 6.29, 10.49], [-6.29, 4.2, 6.28], [-4.19, 6.29, 8.38], [-4.19, 6.29, 6.29], [-2.09, 8.38, 8.39], [-2.1, 8.39, 6.3], [0.0, 10.5, 8.4], [0.0, 10.48, 6.28], [0.41, 13.0, 10.08], [-4.18, 4.19, 8.38], [-2.1, 6.28, 10.49], [-2.09, 6.29, 8.39], [-0.01, 8.35, 10.49], [0.0, 8.38, 8.38], [2.09, 10.5, 10.49], [-2.1, 4.19, 10.49], [0.0, 6.29, 12.59], [0.0, 6.29, 10.49], [2.1, 8.39, 12.58], [-0.01, 4.2, 12.58], [2.09, 6.32, 14.66], [-8.39, 6.3, 6.27], [-6.28, 8.4, 8.38], [-6.29, 8.39, 6.29], [-4.2, 10.49, 8.39], [-4.2, 10.48, 6.3], [-2.09, 12.59, 8.4], [-2.11, 12.58, 6.28], [0.01, 14.76, 8.31], [-8.36, 4.19, 8.36], [-6.27, 6.3, 10.48], [-6.27, 6.3, 8.38], [-4.21, 8.37, 10.49], [-4.19, 8.39, 8.39], [-2.18, 10.41, 10.5], [-2.1, 10.49, 8.41], [-0.41, 12.18, 10.9], [0.02, 12.61, 8.24], [2.18, 14.76, 10.48], [-6.27, 4.2, 10.46], [-4.19, 6.29, 12.59], [-4.19, 6.29, 10.49], [-2.11, 8.37, 12.6], [-2.13, 8.37, 10.49], [-0.01, 10.41, 12.67], [-0.02, 10.34, 10.5], [2.09, 12.59, 12.58], [-4.19, 4.2, 12.59], [-2.1, 6.29, 14.69], [-2.1, 6.29, 12.59], [-0.01, 8.37, 14.71], [-0.01, 8.37, 12.62], [2.1, 10.49, 14.69], [-2.1, 4.2, 14.69], [0.0, 6.29, 16.79], [-0.01, 6.29, 14.69], [2.1, 8.4, 16.78], [-8.38, 8.41, 8.38], [-6.3, 10.49, 10.49], [-6.29, 10.49, 8.39], [-4.23, 12.58, 10.49], [-4.21, 12.58, 8.38], [-2.09, 14.67, 10.49], [-8.38, 6.31, 10.49], [-6.27, 8.41, 12.59], [-6.29, 8.39, 10.48], [-4.21, 10.48, 12.6], [-4.22, 10.46, 10.49], [-2.17, 12.58, 12.67], [-2.24, 12.57, 10.5], [0.0, 14.67, 12.58], [-6.26, 6.32, 12.58], [-4.2, 8.39, 14.69], [-4.19, 8.39, 12.59], [-2.11, 10.48, 14.71], [-2.11, 10.48, 12.6], [0.0, 12.58, 14.73], [-0.02, 12.57, 12.74], [2.09, 14.68, 14.68], [-4.19, 6.29, 14.69], [-2.1, 8.39, 16.79], [-2.1, 8.39, 14.69], [0.0, 10.48, 16.79], [-0.01, 10.46, 14.71], [2.1, 12.58, 16.78], [-8.39, 12.59, 8.39], [-6.29, 14.68, 10.48], [-6.29, 14.68, 8.39], [-4.19, 16.78, 10.48], [-8.39, 10.5, 10.49], [-6.3, 12.59, 12.59], [-6.3, 12.59, 10.49], [-4.2, 14.68, 12.58], [-4.2, 14.69, 10.49], [-2.09, 16.78, 12.58], [-8.36, 8.42, 12.58], [-6.3, 10.49, 14.69], [-6.29, 10.49, 12.59], [-4.22, 12.59, 14.71], [-4.22, 12.58, 12.62], [-2.1, 14.68, 14.69], [-2.1, 14.66, 12.59], [0.0, 16.78, 14.68], [-8.39, 6.29, 14.66], [-6.29, 8.39, 16.78], [-6.29, 8.39, 14.69], [-4.2, 10.49, 16.79], [-4.2, 10.48, 14.69], [-2.1, 12.58, 16.79], [-2.13, 12.58, 14.71], [0.0, 14.68, 16.78], [0.0, 14.69, 14.69], [2.09, 16.79, 16.76], [-6.29, 6.29, 16.77], [-4.18, 8.39, 18.87], [-4.19, 8.39, 16.78], [-2.1, 10.49, 18.88], [-2.1, 10.48, 16.79], [0.0, 12.59, 18.88], [0.0, 12.58, 16.79], [2.09, 14.68, 18.83], [-8.39, 14.68, 10.48], [-6.26, 16.78, 12.56], [-8.39, 12.59, 12.59], [-6.29, 14.68, 14.69], [-6.29, 14.68, 12.58], [-4.19, 16.78, 14.68], [-8.39, 10.49, 14.69], [-6.3, 12.59, 16.79], [-6.3, 12.59, 14.69], [-4.19, 14.68, 16.78], [-4.2, 14.68, 14.69], [-2.1, 16.78, 16.78], [-8.39, 8.39, 16.77], [-6.29, 10.5, 18.86], [-6.29, 10.49, 16.78], [-4.2, 12.59, 18.88], [-4.2, 12.58, 16.79], [-2.1, 14.68, 18.88], [-2.1, 14.68, 16.78], [-0.01, 16.78, 18.87], [-8.39, 14.7, 14.68], [-6.25, 16.78, 16.78], [-8.38, 12.58, 16.78], [-6.3, 14.69, 18.88], [-6.28, 14.67, 16.78], [-4.19, 16.78, 18.88], [-8.39, 10.49, 18.87], [-6.29, 12.6, 20.97], [-6.3, 12.59, 18.88], [-4.2, 14.69, 20.97], [-4.2, 14.68, 18.88], [-2.09, 16.77, 20.98], [-8.24, 16.79, 16.77], [-6.28, 18.88, 18.88], [-8.41, 14.68, 18.88], [-6.29, 16.78, 20.97], [-6.28, 16.78, 18.89], [-4.19, 18.87, 20.97], [-8.38, 16.78, 20.98], [-6.29, 18.87, 23.05]]}}, "run_times": ["r²SCAN relaxation of the crystal's own cell in VASP (2 atoms): 17 s on 16 vCPUs (AMD EPYC).", "r²SCAN relaxation in VASP (184 atoms): 409 s on 32 vCPUs (AMD EPYC).", "a leg of a r²SCAN trajectory in VASP, 12 runs (184 atoms): 585 to 3,658 s each on 32 vCPUs (AMD EPYC, Intel Xeon).", "r²SCAN relaxation after a trajectory, in VASP, 2 runs (184 atoms): 758 to 804 s each on 32 vCPUs (AMD EPYC).", "single points in VASP (r²SCAN, PBEsol, RPBE), 3 runs (184 atoms): 145 to 186 s each on 32 vCPUs (AMD EPYC, Intel Xeon).", "single point in VASP (r²SCAN), 7 runs (184 atoms): 181 to 747 s each on 32 vCPUs (AMD EPYC).", "single points in VASP (r²SCAN, HSE06), 3 runs (184 atoms): 744 to 777 s each on 32 vCPUs (AMD EPYC, Intel Xeon).", "r²SCAN single point in VASP, with Bader's charges by critic2 (184 atoms): 137 s on 32 vCPUs (AMD EPYC)."]}